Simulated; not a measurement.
{"formula": "SrCaAuZn", "space_group": "Amm2", "property": "plasma frequency and Fermi velocity", "method": {"name": "r²SCAN", "program": "The DFT code and BoltzTraP2 26.3.1", "known_error": "In our tests on 28 metals, its plasma frequencies missed the measured ones by 13% in the median and were mostly too high, most of all in the magnets Fe and FeSn, at 1.7 and 2.6 times the measured."}, "notes": ["BoltzTraP2 interpolated the bands from 318 irreducible k-points. The sums over the Fermi surface are at 300 K, without spin–orbit coupling. The plasma frequency is Drude's, unscreened. All electrons are taken to have one mean free path λ, which isn't calculated. Correlations that make electrons heavier are left out."], "structure": {"cell": {"a": 4.485, "b": 4.36, "c": 11.465}, "sites": [["Sr", "2a", 0, 0, 0], ["Ca", "2b", 0.5, 0, 0.2848], ["Au", "2b", 0.5, 0, 0.586], ["Zn", "2a", 0, 0, 0.7121]], "relaxed_in": "r²SCAN", "starting_structure": "a calculated one from the Alexandria database"}, "values": {"plasma_frequency_eV": 4.04, "rms_fermi_velocity_1e5_m_per_s": 5.46, "resistivity_times_mean_free_path_1e-16_ohm_m2": 18.6, "lowest_plasma_frequency_eV": 3.07, "highest_plasma_frequency_eV": 4.86, "resistivity_times_mean_free_path_along_best_axis_1e-16_ohm_m2": 14.0, "resistivity_times_mean_free_path_along_worst_axis_1e-16_ohm_m2": 29.7}, "ground_state": {"method": "r²SCAN", "program": "dft", "energy_above_hull_meV_per_atom": 33, "magnetic_order": "none"}, "notes_on_the_results": {"notes": ["The plasma frequency is 4.86 eV along a, 3.99 along b and 3.07 along c, with a root mean square of 4.04. On their own k-mesh, these sums have 0.59 states per eV and atom at the Fermi level.", "The resistivity times λ is 14.0 × 10⁻¹⁶ Ω m² along a, 17.9 along b and 29.7 along c, with a harmonic mean of 18.6."]}, "run_times": {"this_property": ["r²SCAN single point with band energies, 3 runs (4 atoms, 420 k-points): from 18 s (bands at 318 k-points) to 23 s (bands at 320 k-points) on 4 vCPUs (AMD EPYC), summing to 60 s.", "BoltzTraP2, band interpolation and Boltzmann transport, 2 runs (4 atoms, 4 bands): 7 s (132 irreducible k-points) and 8 s (318 irreducible k-points) on 4 vCPUs (AMD EPYC).", "Together these used 5.0 vCPU-minutes."]}}